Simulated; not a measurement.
{"title": "On fluorinated β-Ga₂O₃(010), with 11.6 F per nm², one Ga atom takes 3 CF₃COO in exchange for the surface's halide", "sort": "ligand exchange", "process": "A model of a step in thermal atomic layer etching. Materials and reagents are varied systematically, so this pair needn't be a known or workable etch.", "surface": "fluorinated β-Ga₂O₃(010), with 11.6 F per nm². The reacting atom is one of the top Ga atoms, chosen for its bonds to F. It starts with 3 F and 2 O as neighbours, of which no F is terminal.", "notation": "Each energy is that of its equation's right side less the left, so it's negative where energy is released. What isn't in square brackets is a gas.", "series": [{"series": "On fluorides and fluorinated surfaces, a metal atom takes 3 CF₃COO in exchange for the surface's halide", "what_changes": "the surface", "here": "fluorinated β-Ga₂O₃(010), with 11.6 F per nm²"}, {"series": "On fluorinated β-Ga₂O₃(010), with 11.6 F per nm², one Ga atom takes 3 of an anionic ligand in exchange for the surface's halide", "what_changes": "the ligand", "here": "CF₃COO"}, {"series": "On fluorinated β-Ga₂O₃(010), with 11.6 F per nm², one Ga atom takes one CF₃COO after another", "what_changes": "their number", "here": 3}, {"series": "On fluorides and fluorinated surfaces, a metal atom takes as many CF₃COO as its valence", "what_changes": "the surface", "here": "fluorinated β-Ga₂O₃(010), with 11.6 F per nm²"}], "method": {"slab": "The slab was cut from the bulk crystal, with 6 planes, of which the lowest 2 are held. Some of the top layer's O were each exchanged for two F, at places that were sought with the learned potential PET-MAD and ranked in r²SCAN+rVV10. Its back has the same ending, which is held too. For this record DFT relaxed all but the 48 held atoms of the slab's 136 (Ga₄₈O₅₆F₃₂), in a periodic cell of 11.59 by 12.21 Å at 104° (1.37 nm²) that is 30 Å high.", "dft": "Plane-wave PAW DFT in our DFT code, with a cutoff of 570 eV (around which the plane waves fade out), the Γ point alone, Gaussian smearing of 0.02 eV and a dipole correction. Each gas is one molecule in a box, at the same cutoff. Structures were converged on r²SCAN+rVV10's own forces, to 0.03 eV/Å unless a doubt says otherwise, by our optimiser, in which a learned potential only chooses the next point. Each energy is then a single point with a search for lower electronic states, magnetic ones included. The values in HSE06-D3(BJ), rev-vdW-DF2, RPBE and ωB97M-V are such single points on r²SCAN+rVV10's structures, and not those methods' own minima or saddles. RPBE has no dispersion term, so can put a state that dispersion binds, as it does a large adsorbed molecule, far too high.", "search": "Each changed surface was searched with the potential PET-MAD-S 1.6, learned from r²SCAN without spin, with D3(BJ) added, in 432 to 624 relaxations from random starts, short hot dynamics, ligands placed anew and hops of anions. Only forms in which every ligand is whole and bonded to the reacting atom, and no other metal atom has moved by over 1.6 Å, were counted. Those counts include a deeper search, from new starts and with more moves of anions, for the surface with 2 CF₃COO on its Ga atom and 2 F fewer, the surface with 3 CF₃COO on its Ga atom and 3 F fewer and the surface without its Ga atom and 3 F. The vacancy was also searched without the limit on moves. Molecules' shapes and spins were searched with the learned potential OrbMol-v2. DFT relaxed the lowest one or few of each, and its own lowest is given. A lower form may exist."}, "known_errors": ["This sort missed our check against the temperatures at which chlorosilanes and TiCl₄ begin to etch fluoride powders, which tests only an order. Over 17 cases, the energy of an atom's whole removal from one flat face in r²SCAN+rVV10 put 28 of 38 like pairs (74%) in the measured order, where the mark was 75% and chance gives 50%. Those cases rest on seven slabs, and no other ligand or sort of surface was tested.", "A search with twice the effort and another seed led DFT to a form of one of the changed surfaces over 0.1 eV lower in 11 of 46 repeated cases (by up to 1.33 eV). Those repeats were made without any deeper search. On halides, slabs with 1.5 to 2.1 times the atoms changed 12 cases' energies by 0.076 eV on average (2.1% of their mean size), and by at most 0.22. VASP, on the same structures and where it found the same total moments, changed 26 cases' energies by 0.035 eV on average (1.3% of their mean size), and by at most 0.18. A finer k-mesh changed 24 cases' energies by 0.007 eV on average (0.2% of their mean size), and by at most 0.08.", "With two or more ligands on the atom, one search alone can miss a far lower form. ", "Molecules and crystals passed our check of the changes between like cases, against measured or tabulated enthalpies, which include the vibrations that these energies lack. r²SCAN+rVV10's mean errors, with their shares of the enthalpies' mean size, were 0.17 eV (5%) for 19 sublimations of halides, 0.10 eV (9%) for 13 gaseous dimers and adducts, 0.31 eV (33%) for 9 gas reactions that each exchange two to four F for Cl (half of it from InF₃ alone) and 0.33 eV (35%) for 4 reactions that form gaseous acetylacetonates. In the first two groups its values mostly lie above the enthalpies. On r²SCAN+rVV10's structures the four shares were 4, 8, 50 and 52% in HSE06-D3(BJ); 11, 10, 39 and 46% in rev-vdW-DF2; 43, 42, 41 and 53% in RPBE; 4, 5, 35 and 24% in ωB97M-V.", "Energies are electronic ones, extrapolated to no smearing, with no zero-point, thermal or entropy terms and no spin–orbit coupling. They hold for this slab and coverage, and the slab's size wasn't varied for this case.", "These are differences between minima. No barrier was calculated, nor any decomposition of the ligands, and each gas is the one written molecule, though some would condense or form larger ones."], "values": [{"quantity": "energy to take up the last ligand from its acid", "definition": "[the surface with 2 CF₃COO on its Ga atom and 2 F fewer] + CF₃COOH → [the surface with 3 CF₃COO on its Ga atom and 3 F fewer] + HF", "eV": {"r²SCAN+rVV10": 0.27, "HSE06-D3(BJ)": 0.41, "rev-vdW-DF2": 0.4, "RPBE": 1.16, "ωB97M-V": 0.23}, "agreement": "The 4 methods with dispersion agree on the sign, and span 0.18 eV, or 67% of r²SCAN+rVV10's value. RPBE, without dispersion, has the same sign as r²SCAN+rVV10."}, {"quantity": "energy for the atom to leave with its ligands", "definition": "[the surface with 3 CF₃COO on its Ga atom and 3 F fewer] → [the surface without its Ga atom and 3 F] + Ga(CF₃COO)₃", "eV": {"r²SCAN+rVV10": 5.6, "HSE06-D3(BJ)": 4.87, "rev-vdW-DF2": 4.29, "RPBE": 1.03, "ωB97M-V": 5.65}, "agreement": "The 4 methods with dispersion agree on the sign, and span 1.36 eV, or 24% of r²SCAN+rVV10's value. RPBE, without dispersion, has the same sign as r²SCAN+rVV10."}, {"quantity": "energy for the atom to leave as its plain halide", "definition": "[the starting surface] → [the surface without its Ga atom and 3 F] + GaF₃", "eV": {"r²SCAN+rVV10": 4.97, "HSE06-D3(BJ)": 4.35, "rev-vdW-DF2": 3.98, "RPBE": 2.21, "ωB97M-V": 4.9}, "agreement": "The 4 methods with dispersion agree on the sign, and span 0.99 eV, or 20% of r²SCAN+rVV10's value. RPBE, without dispersion, has the same sign as r²SCAN+rVV10."}, {"quantity": "energy of the whole removal from this site", "definition": "[the starting surface] + 3 CF₃COOH → [the surface without its Ga atom and 3 F] + Ga(CF₃COO)₃ + 3 HF", "eV": {"r²SCAN+rVV10": 4.41, "HSE06-D3(BJ)": 3.92, "rev-vdW-DF2": 3.62, "RPBE": 2.26, "ωB97M-V": 4.43}, "agreement": "The 4 methods with dispersion agree on the sign, and span 0.81 eV, or 18% of r²SCAN+rVV10's value. RPBE, without dispersion, has the same sign as r²SCAN+rVV10."}, {"quantity": "energy of the vacancy's healing", "definition": "[the surface without its Ga atom and 3 F] → [the surface without its Ga atom and 3 F, with its other metal atoms free to change sites]", "eV": {"r²SCAN+rVV10": -1.22, "HSE06-D3(BJ)": -1.05, "rev-vdW-DF2": -0.94, "RPBE": -0.64, "ωB97M-V": -1.12}, "agreement": "The 4 methods with dispersion agree on the sign, and span 0.28 eV, or 23% of r²SCAN+rVV10's value. RPBE, without dispersion, has the same sign as r²SCAN+rVV10."}], "notes": ["In the search for the surface with 3 CF₃COO on its Ga atom and 3 F fewer, the learned potential met a form 1.10 eV below its own lowest, in which a ligand was no longer bonded to the reacting atom, and which DFT didn't calculate. That form was passed over, so the state may be metastable.", "The energies of leaving and removal are to the vacancy at the atom's own site. Adding the energy of healing gives them once its neighbours have moved."], "states": {"about": "All of these are r²SCAN+rVV10's, unless a key names another method. An atom's number is its place in the cell, and a bonded neighbour is any atom within about 1.3 times the sum of the covalent radii. A slab's gap and edges are those of the whole thin slab at its k-points, surface states and underside included, so they aren't the material's own. Where a molecule has no bound empty level, its LUMO is a state of its box. The dipole is the whole cell's, and is positive where its positive end is on top. Numbers differ from state to state. Positions are those of the reacting atom, its ligands and their bonded neighbours, or of the atoms around a vacancy, with the vacuum along +z.", "each": [{"state": "the starting surface", "formula": "Ga₄₈O₅₆F₃₂", "bonded_neighbours_Å": {"Ga125": "O102 1.85, O116 1.87, F109 1.93, F131 1.94, F129 1.98"}, "bonds_that_tie_it_to_the_surface_Å": {"Ga125": [1.85, 1.87, 1.93, 1.94, 1.98]}, "bader_charges_e": {"Ga125": 2.11}, "gap_eV": {"r²SCAN+rVV10": 3.34, "HSE06-D3(BJ)": 4.58}, "band_edges_from_the_vacuum_eV": {"r²SCAN+rVV10": {"highest_filled": -8.92, "lowest_empty": -5.59}, "HSE06-D3(BJ)": {"highest_filled": -9.83, "lowest_empty": -5.24}}, "dipole_e_Å": 0.0, "positions_Å": "O102 4.33 -0.01 13.62; F109 5.69 2.14 14.81; O116 2.88 2.11 14.84; Ga125 4.26 0.91 15.23; F129 5.79 0.00 16.08; F131 2.89 0.00 16.27"}, {"state": "the surface with 2 CF₃COO on its Ga atom and 2 F fewer", "formula": "Ga₄₈C₄O₆₀F₃₆", "other_starts_relaxed_by_dft_lie_higher_by_eV": [0.2, 0.2], "bonded_neighbours_Å": {"Ga124": "O115 1.87, O102 1.94, O142 1.96, O135 2.01, F130 1.97, F128 2.01"}, "bonds_that_tie_it_to_the_surface_Å": {"Ga124": [1.87, 1.94, 1.97, 2.01]}, "ligands'_bonds_to_metal_atoms_Å": ["CF₃COO: O135–Ga124 2.01, O141–Ga117 1.88", "CF₃COO: O142–Ga124 1.96, O148–Ga125 1.95"], "rise_from_its_starting_place_Å": 0.19, "bader_charges_e": {"Ga124": 2.12, "O135": -1.23, "O141": -1.23, "O142": -1.27, "O148": -1.17, "sum over the ligands": -1.31}, "gap_eV": {"r²SCAN+rVV10": 3.38, "HSE06-D3(BJ)": 4.64}, "dipole_e_Å": 0.24}, {"state": "the surface with 3 CF₃COO on its Ga atom and 3 F fewer", "formula": "Ga₄₈C₆O₆₂F₃₈", "other_starts_relaxed_by_dft_lie_higher_by_eV": [0.0, 0.11, 0.12], "bonded_neighbours_Å": {"Ga124": "O115 1.86, O102 1.94, O141 1.96, O134 1.99, O148 2.14, F128 2.00"}, "bonds_that_tie_it_to_the_surface_Å": {"Ga124": [1.86, 1.94, 2.0]}, "ligands'_bonds_to_metal_atoms_Å": ["CF₃COO: O134–Ga124 1.99, O140–Ga117 1.88", "CF₃COO: O141–Ga124 1.96, O147–Ga125 1.94", "CF₃COO: O148–Ga124 2.14, O148–Ga126 1.94"], "rise_from_its_starting_place_Å": 0.2, "bader_charges_e": {"Ga124": 2.1, "O134": -1.24, "O140": -1.23, "O141": -1.27, "O147": -1.17, "O148": -1.24, "O154": -1.17, "sum over the ligands": -2.02}, "gap_eV": {"r²SCAN+rVV10": 3.19, "HSE06-D3(BJ)": 4.46}, "band_edges_from_the_vacuum_eV": {"r²SCAN+rVV10": {"highest_filled": -8.48, "lowest_empty": -5.28}, "HSE06-D3(BJ)": {"highest_filled": -9.43, "lowest_empty": -4.97}}, "dipole_e_Å": 0.15, "positions_Å": "O102 4.27 0.09 13.78; O115 2.73 2.19 14.86; Ga117 3.01 4.02 14.82; Ga124 4.13 1.10 15.44; Ga125 7.52 -1.08 15.31; Ga126 1.50 -0.97 15.24; F128 5.73 2.12 14.80; O134 4.47 2.23 17.04; C135 4.09 3.37 17.33; C136 4.37 3.86 18.78; F137 5.41 4.70 18.75; F138 4.66 2.84 19.58; F139 3.31 4.50 19.26; O140 3.56 4.25 16.60; O141 5.44 -0.08 16.29; C142 5.81 -0.86 17.20; C143 4.94 -1.16 18.43; F144 5.66 -1.66 19.41; F145 4.34 -0.04 18.85; F146 4.01 -2.04 18.06; O147 6.89 -1.48 17.10; O148 2.55 0.09 16.47; C149 1.92 0.54 17.57; C150 1.13 -0.59 18.31; F151 1.03 -1.70 17.51; F152 1.78 -0.96 19.41; F153 -0.08 -0.20 18.65; O154 1.95 1.64 18.02"}, {"state": "CF₃COOH", "formula": "C₂HO₂F₃", "bonded_neighbours_Å": {"H1": "O2 0.97"}, "bader_charges_e": {"H1": 0.61, "O8": -1.18}}, {"state": "HF", "formula": "HF", "bonded_neighbours_Å": {"H1": "F2 0.92"}, "bader_charges_e": {"H1": 0.72, "F2": -0.72}}, {"state": "the surface without its Ga atom and 3 F", "formula": "Ga₄₇O₅₆F₂₉", "other_starts_relaxed_by_dft_lie_higher_by_eV": [0.31], "bonded_neighbours_Å": {"Ga125": "F129 1.74, O103 1.90, O102 1.94, O115 1.96, O113 2.07", "O115": "Ga117 1.78, Ga99 1.89, Ga125 1.96", "O102": "Ga81 1.84, Ga98 1.87, Ga125 1.94", "Ga117": "F131 1.72, F110 1.94, O115 1.78, O90 1.88", "F129": "Ga125 1.74", "F127": "Ga124 1.72", "Ga97": "O112 1.91, O101 1.92, O85 1.93, O105 2.07, O73 2.13, F110 1.94", "Ga124": "F127 1.72, F109 1.87, O114 1.83, O101 1.87"}, "gap_eV": {"r²SCAN+rVV10": 3.19, "HSE06-D3(BJ)": 4.46}, "dipole_e_Å": -0.48, "positions_Å": "Ga97 4.27 13.74 13.60; O102 1.35 11.76 13.66; O115 -0.17 13.72 14.86; Ga117 1.11 14.94 15.05; Ga124 4.48 10.82 15.21; Ga125 -0.06 11.77 14.98; F127 4.19 11.77 16.62; F129 -0.16 11.69 16.72"}, {"state": "Ga(CF₃COO)₃", "formula": "GaC₆O₆F₉", "bonded_neighbours_Å": {"Ga1": "O15 2.01, O16 2.01, O8 2.01, O2 2.02, O22 2.02, O9 2.02, C17 2.32, C3 2.32, C10 2.32"}, "bader_charges_e": {"Ga1": 1.99, "O2": -1.2, "O8": -1.2, "O9": -1.2, "O15": -1.2, "O16": -1.2, "O22": -1.2}, "homo_lumo_gap_eV": {"r²SCAN+rVV10": 5.99, "HSE06-D3(BJ)": 7.41}, "positions_Å": "Ga1 8.67 10.11 8.92; O2 7.76 11.68 9.79; C3 7.58 10.94 10.79; C4 6.91 11.49 12.06; F5 7.86 11.85 12.93; F6 6.17 12.56 11.78; F7 6.14 10.57 12.62; O8 7.99 9.75 10.78; O9 7.10 9.38 7.87; C10 7.76 8.31 7.76; C11 7.18 7.10 7.01; F12 6.03 7.40 6.42; F13 6.99 6.10 7.88; F14 8.05 6.69 6.08; O15 8.91 8.22 8.28; O16 10.58 10.57 9.33; C17 10.63 11.09 8.18; C18 11.94 11.76 7.72; F19 12.10 12.90 8.41; F20 12.97 10.96 7.97; F21 11.90 12.05 6.43; O22 9.62 11.07 7.43"}, {"state": "GaF₃", "formula": "GaF₃", "bonded_neighbours_Å": {"Ga1": "F4 1.72, F2 1.72, F3 1.72"}, "bader_charges_e": {"Ga1": 2.07, "F4": -0.69}}, {"state": "the surface without its Ga atom and 3 F, with its other metal atoms free to change sites", "formula": "Ga₄₇O₅₆F₂₉", "other_starts_relaxed_by_dft_lie_higher_by_eV": [0.27, 0.5], "bonded_neighbours_Å": {"Ga124": "O112 1.88, O114 1.89, O102 1.91, O103 1.95, F127 1.94", "O114": "Ga116 1.81, Ga124 1.89, Ga99 1.94", "O102": "Ga81 1.82, Ga98 1.89, Ga124 1.91", "Ga116": "F130 1.72, F126 1.92, O114 1.81, O90 1.85", "F127": "Ga125 1.87, Ga124 1.94", "Ga97": "O85 1.89, O111 1.89, O101 1.93, O105 2.02, O73 2.20, F126 1.94", "Ga98": "O86 1.87, O112 1.88, O102 1.89, O107 1.96, O74 1.98", "Ga125": "F128 1.86, F127 1.87, F110 1.90, F109 1.90, O103 2.02, O104 2.03"}, "gap_eV": {"r²SCAN+rVV10": 3.37, "HSE06-D3(BJ)": 4.61}, "dipole_e_Å": -0.31}]}, "run_times": ["r²SCAN+rVV10 relaxation in our DFT code, with the learned potential PET-MAD choosing the steps, 14 runs (132 to 154 atoms): 33 to 250 s each on 16 vCPUs (AMD EPYC, Intel Xeon).", "r²SCAN+rVV10 single point in our DFT code, with a search for lower electronic states, 14 runs (132 to 154 atoms): 56 to 332 s each on 16 vCPUs (AMD EPYC, Intel Xeon).", "search for low forms with the learned potential PET-MAD and D3(BJ), 7 runs (132 to 154 atoms): 1,838 to 3,764 s each on 16 vCPUs (AMD EPYC, Intel Xeon).", "search for low forms with the learned potential PET-MAD and D3(BJ), 3 runs (132 to 136 atoms): 1,759 to 1,982 s each on 32 vCPUs (AMD EPYC, Intel Xeon).", "rev-vdW-DF2 single point in our DFT code, with a search for lower electronic states, 5 runs (132 to 154 atoms): 44 to 105 s each on 16 vCPUs (AMD EPYC, Intel Xeon, Intel Xeon 6975P-C).", "RPBE single point in our DFT code, with a search for lower electronic states, 5 runs (132 to 154 atoms): 32 to 149 s each on 16 vCPUs (AMD EPYC, Intel Xeon).", "HSE06-D3(BJ) single point in our DFT code, with a search for lower electronic states, 3 runs (132 to 136 atoms): 14 to 20 s each on one H200.", "ωB97M-V single point in our DFT code, with a search for lower electronic states, 3 runs (132 to 136 atoms): 28 to 46 s each on one H200.", "HSE06-D3(BJ) single point in our DFT code, with a search for lower electronic states, 2 runs (148 to 154 atoms): 17 to 19 s each on one H100.", "ωB97M-V single point in our DFT code, with a search for lower electronic states, 2 runs (148 to 154 atoms): 36 to 37 s each on one H100.", "search for a molecule's low forms with the learned potential OrbMol-v2, 4 runs (2 to 22 atoms): 16 to 64 s each on 8 vCPUs (AMD EPYC).", "r²SCAN+rVV10 relaxation of a molecule in our DFT code, with the learned potential OrbMol-v2 choosing the steps, 4 runs (2 to 22 atoms): 12 to 51 s each on 16 vCPUs (AMD EPYC, Intel Xeon).", "r²SCAN+rVV10 single point of a molecule in our DFT code, with a search for lower electronic states, 3 runs (2 to 8 atoms): 29 to 38 s each on 8 vCPUs (AMD EPYC).", "rev-vdW-DF2 single point of a molecule in our DFT code, with a search for lower electronic states, 3 runs (2 to 8 atoms): 18 to 27 s each on 8 vCPUs (AMD EPYC).", "RPBE single point of a molecule in our DFT code, with a search for lower electronic states, 3 runs (2 to 8 atoms): 9 to 14 s each on 8 vCPUs (AMD EPYC).", "HSE06-D3(BJ) single point of a molecule in our DFT code, with a search for lower electronic states (8 atoms): 15 s on one H200.", "ωB97M-V single point of a molecule in our DFT code, with a search for lower electronic states (8 atoms): 19 s on one H200.", "HSE06-D3(BJ) single point of a molecule in our DFT code, with a search for lower electronic states, 2 runs (2 to 4 atoms): 19 to 23 s each on 8 vCPUs (AMD EPYC).", "ωB97M-V single point of a molecule in our DFT code, with a search for lower electronic states, 2 runs (2 to 4 atoms): 61 to 66 s each on 8 vCPUs (AMD EPYC).", "r²SCAN+rVV10 single point of a molecule in our DFT code, with a search for lower electronic states (22 atoms): 125 s on 16 vCPUs (Intel Xeon).", "rev-vdW-DF2 single point of a molecule in our DFT code, with a search for lower electronic states (22 atoms): 34 s on 16 vCPUs (AMD EPYC).", "RPBE single point of a molecule in our DFT code, with a search for lower electronic states (22 atoms): 31 s on 16 vCPUs (Intel Xeon).", "HSE06-D3(BJ) single point of a molecule in our DFT code, with a search for lower electronic states (22 atoms): 168 s on 16 vCPUs (AMD EPYC).", "ωB97M-V single point of a molecule in our DFT code, with a search for lower electronic states (22 atoms): 189 s on 16 vCPUs (AMD EPYC)."]}